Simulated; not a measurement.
{"formula": "MgIrZnSi", "space_group": "P-3m1", "property": "Bader charges", "method": {"name": "r²SCAN, with Bader's analysis of the density", "program": "our DFT code", "known_error": "In our tests on over 100 crystals, our DFT code's and VASP's mean charges of an element differed by 0.01 e in the median, and by about 0.3 e at most, in perchlorates, where our DFT code's match a calculation with all the electrons."}, "notes": ["A Bader charge is not an oxidation state: in a salt it's usually smaller, and in an alloy it also counts how the atoms share the space.", "Our own script averages the atoms' charges, and gives any maximum of the density on a bond between two like atoms of a non-metal or metalloid to those atoms.", "Electrons between the atoms, as in an electride, count as an atom's unless the density has a maximum there.", "The values leave out spin–orbit coupling."], "structure": {"cell": {"a": 4.108, "c": 8.527}, "sites": [["Mg", "2d", "1/3", "2/3", 0.089], ["Ir", "2d", "1/3", "2/3", 0.7426], ["Zn", "2d", "1/3", "2/3", 0.4305], ["Si", "2c", 0, 0, 0.2586]], "relaxed_in": "r²SCAN", "starting_structure": "a calculated one from the Open Quantum Materials Database"}, "values": {"mean_charges_e": {"Mg": 1.58, "Ir": -2.83, "Zn": 0.43, "Si": 0.82}, "mean_basin_volumes_Å3": {"Mg": 5.9, "Ir": 29.8, "Zn": 12.8, "Si": 13.9}}, "ground_state": {"method": "r²SCAN", "program": "our DFT code", "energy_above_hull_meV_per_atom": 22, "magnetic_order": "none"}, "run_times": {"this_property": ["Our DFT code, r²SCAN single point with Bader charges (8 atoms, 882 k-points): 39 s on 4 vCPUs (Intel Xeon)."]}}